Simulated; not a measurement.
{"formula": "BaNiO3", "space_group": "P6_3/mmc", "property": "barrier to an ion's migration", "of": {"ion": "Ba", "charge": 2, "mechanism": "vacancy", "path": "the easiest"}, "method": {"name": "r²SCAN+U (U = 2.4 eV on Ni) in a supercell, on paths from nudged elastic bands in the learned potential PET-MAD", "program": "The DFT code, with UPET 0.3.1 and ASE 3.30 for the paths", "known_error": "For doubly charged ions in crystals without moments we have compared only four barriers with measurements, which plain r²SCAN missed by 0.1 to 0.3 eV, three of them too low."}, "notes": ["The barrier is the least energy, above the lowest form of one isolated vacancy, at which the hops that were found join into an endless path. The energy to make the vacancy, its binding to other defects, and zero-point motion are left out.", "The supercell has 60 atoms and repeats every 9.6 Å, with the crystal's lattice held. The vacancy is made by removing Ba²⁺, against a uniform background charge, so no polaron goes with it.", "The potential's own values and the size corrections come from structures that the learned potential PET-MAD relaxed and DFT didn't. The potential was trained on r²SCAN, and has no notion of charge.", "Each energy has its own size correction, for the strain between the defect and its periodic copies, which the potential finds in a cell of 180 atoms. By a sum over point charges, the charge's interaction with its copies makes the barrier too high by about 1.0 eV divided by the static permittivity, which wasn't calculated.", "Fixed settings of the search for hops, unless a run says otherwise: BFGS relaxes the defect's forms to 0.015 eV/Å or for 150 steps, whichever comes first. A band starts with 5 to 9 images between its ends, and has springs of 1 eV/Å² and the improved tangent. FIRE moves it to 0.3 eV/Å or for 25 steps, and then, with its top image climbing and looser limits for the others, to 0.04 eV/Å or for 80 steps. A band that passes a resting place is split there. A top image that hasn't settled is then moved on its own, by BFGS. A hop is given up if its ends relax to other places, if over 0.12 eV/Å is left on its top image, or if an atom jumps over 2.2 Å between images. In a larger cell BFGS relaxes each form and saddle to 0.01 eV/Å or for 110 steps, with a saddle kept from moving along its band. Any band still running 120 minutes into the search is stopped, and so is any relaxation at 180 minutes.", "Fixed settings of DFT's correction of a hop: it takes up to 10 quasi-Newton steps, which start from the potential's force constants and move no atom over 0.2 Å. They end once the next is predicted to change the energy by under 0.02 eV, or 0.06 after the last that is allowed, and that change is added. A saddle whose first forces reach 0.15 eV/Å (rms) is also tested by a step off it.", "The remaining notes are on the crystal's structure and ground state.", "In a compound of low-spin Fe, Co or Ni without moments, the gap in r²SCAN+U can be too wide as well as too narrow."], "caution": "Some of these results are doubtful; see the notes after them.", "structure": {"cell": {"a": 5.65, "c": 4.779}, "sites": [["Ba", "2c", "1/3", "2/3", 0.25], ["Ni", "2a", 0, 0, 0], ["O", "6h", 0.8531, 0.7062, 0.25]], "relaxed_in": "r²SCAN+U (U = 2.4 eV on Ni)", "starting_structure": "a calculated one from the Materials Project"}, "values": {"barrier_eV": 2.6, "path_crosses_the_crystal": "in all three directions", "hops_calculated_in_DFT": [{"between": "two Ba sites", "length_Å": 4.04, "saddle_above_the_lowest_form_eV": 2.6}], "neighbours_of_the_moving_ion": {"at_the_limiting_saddle": "4 O at 2.38 Å and 2 Ni at 3.04 Å", "nearest_other_atom_there": "O at 3.50 Å", "nearest_O_there_had_they_not_moved": "2.11 Å", "nearest_O_when_it_is_on_its_lattice_site": "12 at 2.83 to 3.01 Å"}, "size_correction_in_the_barrier_eV": -0.18, "by_the_learned_potential_alone": {"barrier_eV": 2.9, "energies_along_the_limiting_hop_without_size_correction_eV": [0.0, 0.33, 1.27, 2.47, 3.08, 2.34, 1.12, 0.28, 0.0], "limiting_hop_bows_by_Å": 0.0}}, "ground_state": {"method": "r²SCAN+U", "program": "dft", "energy_above_hull_meV_per_atom": 0, "magnetic_order": "none"}, "notes_on_the_results": {"notes": ["On the potential's vacancy and saddle, r²SCAN+U found forces of 0.13 eV/Å (rms). Relaxing them in r²SCAN+U moved atoms by up to 0.04 Å. That took 1 step for the vacancy and 1 step for the saddle.", "In the supercell the potential has 3.08 eV for the saddle that limits its own easiest path, and on the same structures, with no atom moved, a second potential, PET-OMat, has 2.97 eV.", "The search follows a limited number of forms and hops, and can miss a lower path. Of 3 candidate hops, 1 was followed to a saddle.", "The remaining notes are on the crystal's structure and ground state.", "The crystal's relaxation began in space group P6_3mc with 10 atoms in the primitive cell, and ended within 0.03 Å of the higher symmetry of space group P6_3/mmc."]}, "run_times": {"this_property": ["The learned potential PET-MAD, relaxations and nudged elastic bands for a vacancy's hops (59 atoms, at least 1 path, minima and saddles relaxed again with 179 atoms): 1.8 min on 16 vCPUs (AMD EPYC).", "The learned potential PET-MAD, finite-difference Hessian to precondition DFT's steps, 2 runs (59 atoms): 50 to 55 s each on 4 vCPUs (AMD EPYC).", "r²SCAN+U single point, 4 runs (59 atoms, 1 k-point, charged cell): 29 to 41 s each on 4 vCPUs (AMD EPYC), summing to 2.2 min.", "Together these used 44 vCPU-minutes."]}}